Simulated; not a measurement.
{"formula": "GeSb4S7", "space_group": "P-3m1", "property": "a calculation that gave no result", "of": {"calculation": "band gap's change with temperature"}, "method": {"name": "the non-adiabatic theory of Allen, Heine and Cardona, with r²SCAN's electrons and harmonic phonons from displaced atoms in a supercell", "program": "VASP 6.6.1, and our DFT code for the ground state and the response to a field"}, "notes": ["The remaining notes are on the crystal's structure and ground state.", "Without spin–orbit coupling, a narrow gap in r²SCAN+rVV10 of a compound of Sb, Te, Hg or Tl can be too wide as well as too narrow."], "caution": "The crystal's structure or ground state is in some doubt; see the notes after the results.", "structure": {"cell": {"a": 3.877, "c": 21.718}, "sites": [["Ge", "1a", 0, 0, 0], ["Sb", "2d", "1/3", "2/3", 0.1544], ["Sb", "2d", "1/3", "2/3", 0.4164], ["S", "1b", 0, 0, 0.5], ["S", "2c", 0, 0, 0.22], ["S", "2d", "1/3", "2/3", 0.6496], ["S", "2d", "1/3", "2/3", 0.9299]], "relaxed_in": "r²SCAN+rVV10", "starting_structure": "a calculated one from the Open Quantum Materials Database"}, "ground_state": {"method": "r²SCAN+rVV10", "program": "our DFT code", "energy_above_hull_meV_per_atom": 87, "magnetic_order": "none"}, "notes_on_the_results": {"notes": ["In r²SCAN it has an imaginary phonon, of 7i meV, away from Γ, so there are no harmonic vibrations to average over. So soft a mode depends on the functional and the meshes, and needn't mean that the crystal distorts. That phonon's wave vector is (0.333, 0.333, 0), in the reciprocal axes of the cell that is given.", "The vibrations are calculated without rVV10, in the cell that was relaxed with it, so this may come from the calculation and not from the crystal.", "The remaining notes are on the crystal's structure and ground state.", "Another structure of this formula, one built by analogy with a form of SnSb₄S₇, in space group P2_1/m, whose strongest bonds, judged by their lengths, form chains, lies 62 meV per atom below the crystal."]}, "run_times": {"this_calculation": ["Our DFT code, r²SCAN single point (12 atoms, 200 k-points): 12 s on 4 vCPUs (Intel Xeon).", "Our DFT code, r²SCAN DFPT permittivity and Born charges with their ground state (12 atoms, 200 k-points, 338-point k-mesh for the density and further k-points of its own for the field's response): 72 s on 16 vCPUs (AMD EPYC).", "The learned potential PET-OMAD, relaxation, and quasi-harmonic phonons in supercells (12-atom unit cell): 54 s on 4 vCPUs (AMD EPYC).", "The learned potential PET-MAD, relaxation, and quasi-harmonic phonons in supercells (12-atom unit cell): 4.3 min on 4 vCPUs (AMD EPYC)."]}}